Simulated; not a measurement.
{"formula": "Pb7Bi4Se13", "space_group": "C2/m", "property": "the gap and the moments in HISS, a hybrid with two range separations", "method": {"name": "a middle-range hybrid, starting from the crystal as relaxed in r²SCAN+rVV10", "program": "dft", "run_in": "HISS", "in_general": "HISS has exact exchange only at middle range (Lucero et al., 2012). Spin–orbit coupling and zero-point motion are left out. Allowing for those, in our tests it usually beat HSE06 in main-group semiconductors above 1.5 eV (tetrahedral ones mostly within 0.3), copper and silver halides, and wide-gap ionic crystals, though there it stays too narrow. Narrower gaps were too wide, and transition-metal oxides' by up to 3 eV. The DFT code gives the levels and the moments, and our own scripts find the band edges among them.", "caveats": ["Spin–orbit coupling, which is left out, may narrow or close this gap. In our tests on 266 insulators with bismuth, pooled over methods from PBE and r²SCAN to hybrids and G₀W₀, it took 0.45 eV off the gap in the median, and up to 1.7.", "The authors of HISS fitted its three parameters partly to the band gaps of a small set of solids, and this crystal may have been among them.", "The real crystal has Pb and Bi partly mixed. This is an ordered model of it."]}, "notes": ["The DFT code calculated the crystal as relaxed in r²SCAN+rVV10, with no atom moved, in HISS, which has exact exchange only at middle range, on PBE: at most 36%, where two electrons are 0.8 Å apart, and none where they meet or are far apart."], "values": {"band_gap_by_HISS_in_eV": 1.1, "excess_of_the_least_direct_gap_over_the_band_gap_by_HISS_in_eV": 0}, "structure": {"cell": {"a": 14.072, "b": 4.229, "c": 23.654, "beta": 96.79}, "sites": [["Pb", "2a", 0, 0, 0], ["Pb", "4i", 0.1472, 0, 0.5414], ["Pb", "4i", 0.2611, 0, 0.2844], ["Pb", "4i", 0.4799, 0, 0.163], ["Bi", "4i", 0.2571, 0, 0.9138], ["Bi", "4i", 0.4407, 0, 0.6234], ["Se", "2d", 0, 0.5, 0.5], ["Se", "4i", 0.0784, 0, 0.6518], ["Se", "4i", 0.1207, 0, 0.1178], ["Se", "4i", 0.1514, 0, 0.8071], ["Se", "4i", 0.2082, 0, 0.408], ["Se", "4i", 0.3672, 0, 0.0402], ["Se", "4i", 0.3834, 0, 0.7314]], "relaxed_in": "r²SCAN+rVV10", "starting_structure": "a calculated one from the Materials Project"}, "notes_on_the_results": {"notes": ["Band gap (HISS): 1.10 eV, direct, at the zone-boundary point k = (1, 0, −0.5). Spin–orbit coupling, which is left out, may narrow or close this gap. In our tests on 266 insulators with bismuth, pooled over methods from PBE and r²SCAN to hybrids and G₀W₀, it took 0.45 eV off the gap in the median, and up to 1.7. r²SCAN+rVV10's own gap is 0.77 eV, and direct. Here k is in the reciprocal axes of the conventional cell."]}, "run_times": {"this_calculation": ["HISS single point with band energies (24 atoms, 20 k-points, bands at 7 k-points): 17 min on 32 vCPUs (Intel Xeon)."]}}